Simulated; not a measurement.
{"formula": "Cu2PO4", "space_group": "P-1", "property": "effective masses", "method": {"name": "HSE06 without spin–orbit coupling or phonons, as the bare bands' conductivity masses, averaged over each edge's carriers at 300 K", "program": "dft"}, "notes": ["Coordinates of k are in the reciprocal axes of the conventional cell.", "The remaining notes are on the crystal's structure and ground state.", "r²SCAN binds monovalent Cu in oxides too weakly against divalent Cu and the metal, by about 0.1 eV for each Cu atom in our test against measurement. So it makes Cu₂O unstable against CuO and Cu, though the real one is stable.", "Without a U, r²SCAN can turn an insulating oxide or halide with moments into a metal.", "r²SCAN can give a metal moments that are too large, or that the real one lacks, and can choose the wrong order."], "caution": "Some of these results are doubtful; see the notes after them.", "values": {"electron_mass_mₑ": 5.7, "electron_mass_in_the_lightest_direction_mₑ": 4.3, "electron_mass_in_the_heaviest_direction_mₑ": 9.4, "electron_density_of_states_mass_mₑ": 3.2, "effective_density_of_conduction_states_at_300_K_per_cm3": 1.4e+20, "hole_mass_mₑ": 11, "hole_mass_in_the_lightest_direction_mₑ": 5.6, "hole_mass_in_the_heaviest_direction_mₑ": 45, "hole_density_of_states_mass_mₑ": 7.2, "effective_density_of_valence_states_at_300_K_per_cm3": 4.8e+20}, "structure": {"cell": {"a": 5.999, "b": 6.201, "c": 9.27, "alpha": 74.14, "beta": 84.33, "gamma": 79.59}, "sites": [["Cu", "2i", 0.0261, 0.1159, 0.2287], ["Cu", "2i", 0.1919, 0.3272, 0.471], ["Cu", "2i", 0.4356, 0.1861, 0.8484], ["Cu", "2i", 0.4515, 0.6165, 0.8666], ["P", "2i", 0.1209, 0.6988, 0.1164], ["P", "2i", 0.2902, 0.8049, 0.5019], ["O", "2i", 0.1245, 0.2563, 0.8306], ["O", "2i", 0.1337, 0.6452, 0.4784], ["O", "2i", 0.151, 0.7133, 0.9451], ["O", "2i", 0.1948, 0.0493, 0.4092], ["O", "2i", 0.2415, 0.4606, 0.1995], ["O", "2i", 0.245, 0.8846, 0.1453], ["O", "2i", 0.2783, 0.8024, 0.6685], ["O", "2i", 0.4731, 0.2619, 0.5613]], "relaxed_in": "r²SCAN", "starting_structure": "a calculated one from the Materials Project"}, "ground_state": {"method": "r²SCAN", "program": "dft", "energy_above_hull_meV_per_atom": 24, "magnetic_order": "ferrimagnetic", "kind_of_order_is_decided_in_this_method": false}, "notes_on_the_results": {"notes": ["Electrons at 300 K, from the DFT code's levels in HSE06, without spin–orbit coupling, which isn't set up here for magnets. The sums are on a k-mesh of 800 points, which is filled where there are carriers. HSE06's levels were found at 677 distinct points, and give a gap of 1.04 eV. The electrons lie in one valley at the zone-boundary point k = (0.5, 0, 0).", "Over all their valleys, the conductivity mass is 4.28 mₑ at 19° from b, 5.43 at 27° from the normal to the ab plane and 9.39 at 25° from a, with a harmonic mean of 5.72. The density-of-states mass is 3.15 mₑ, and so the complexity factor is 0.4, which is that mass over the conductivity mass's harmonic mean in all three directions, both unrounded, to the power 3/2. Among the calculated states within 0.1 eV of the edge, the next band of its spin lies at least 0.11 eV higher at the same wavevector.", "The electrons' edge is of the minority spin. The density-of-states mass is that of one band with both spins which would hold as many carriers. In these bands the largest site moment is 0.78 μB, against r²SCAN's 0.66 μB. The masses are averaged over any magnetic domains, with the moments held in their order, which a real crystal may have lost at 300 K.", "Holes at 300 K, from the DFT code's levels in HSE06, without spin–orbit coupling, which isn't set up here for magnets. The sums are on a k-mesh of 384 points, which is filled where there are carriers. HSE06's levels were found at 282 distinct points, and give a gap of 1.04 eV. The holes lie in one valley at the zone-boundary point k = (0, 0, 0.5).", "Over all their valleys, the conductivity mass is 5.60 mₑ at 45° from the normal to the ab plane, 14.5 at 29° from b and 45.3 at 33° from a, with a harmonic mean of 11.1. The density-of-states mass is 7.16 mₑ, and so the complexity factor is 0.5, which is that mass over the conductivity mass's harmonic mean in all three directions, both unrounded, to the power 3/2. Among the calculated states within 0.1 eV of the edge, the next band of its spin lies at least 0.40 eV lower at the same wavevector.", "The holes' edge is of the minority spin. The density-of-states mass is that of one band with both spins which would hold as many carriers. In these bands the largest site moment is 0.78 μB, against r²SCAN's 0.66 μB. The masses are averaged over any magnetic domains, with the moments held in their order, which a real crystal may have lost at 300 K.", "Real carriers in bands so narrow often hop as small polarons, which are left out.", "The remaining notes are on the crystal's structure and ground state.", "The ground state's Fermi level lies about 0.8 eV below a gap of about 0.9 eV, with 4 holes between them for every 28 atoms."], "on_the_method": {"known_error": "We have no test on magnets or on bands so narrow, and in our tests on 15 crystals without moments and with gaps over 1 eV, HSE06's electron masses were typically 10% from the measured ones, while holes' are less sure."}}, "run_times": {"this_property": ["HSE06 single point with band energies, 124 runs (28 atoms, 60 k-points, spin-polarised): from 12 min to 22 min (both of those: bands at 8 k-points) on 32 vCPUs, summing to 31 h."]}}